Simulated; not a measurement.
{"formula": "MgGaBi2", "space_group": "P4/mmm", "property": "plasma frequency and Fermi velocity", "method": {"name": "r²SCAN+rVV10", "program": "The DFT code and BoltzTraP2 26.3.1", "known_error": "In our tests on 28 metals, its plasma frequencies missed the measured ones by 13% in the median and were mostly too high, most of all in the magnets Fe and FeSn, at 1.7 and 2.6 times the measured."}, "notes": ["BoltzTraP2 interpolated the bands from 480 irreducible k-points. The sums over the Fermi surface are at 300 K, without spin–orbit coupling. The plasma frequency is Drude's, unscreened. All electrons are taken to have one mean free path λ, which isn't calculated. Correlations that make electrons heavier are left out."], "structure": {"cell": {"a": 3.967, "c": 6.555}, "sites": [["Mg", "1a", 0, 0, 0], ["Ga", "1b", 0, 0, 0.5], ["Bi", "2h", 0.5, 0.5, 0.2456]], "relaxed_in": "r²SCAN+rVV10", "starting_structure": "a calculated one from the Alexandria database"}, "values": {"plasma_frequency_eV": 7.76, "rms_fermi_velocity_1e5_m_per_s": 10.5, "resistivity_times_mean_free_path_1e-16_ohm_m2": 9.14, "lowest_plasma_frequency_eV": 7.38, "highest_plasma_frequency_eV": 8.45, "resistivity_times_mean_free_path_along_best_axis_1e-16_ohm_m2": 8.4, "resistivity_times_mean_free_path_along_worst_axis_1e-16_ohm_m2": 9.56}, "ground_state": {"method": "r²SCAN+rVV10", "program": "dft", "energy_above_hull_meV_per_atom": 204, "magnetic_order": "none"}, "notes_on_the_results": {"notes": ["The plasma frequency is 7.38 eV in the ab plane and 8.45 along c, with a root mean square of 7.76. On their own k-mesh, these sums have 0.54 states per eV and atom at the Fermi level.", "The resistivity times λ is 9.56 × 10⁻¹⁶ Ω m² in the ab plane and 8.40 along c, with a harmonic mean of 9.14."]}, "run_times": {"this_property": ["r²SCAN+rVV10 single point with band energies, 4 runs (4 atoms, 392 k-points): from 8 s (bands at 84 k-points) to 22 s (bands at 320 k-points) on 4 vCPUs (Intel Xeon), summing to 55 s.", "r²SCAN+rVV10 single point with band energies (4 atoms, 392 k-points, bands at 480 k-points): 5 s on 16 vCPUs (AMD EPYC).", "BoltzTraP2, band interpolation and Boltzmann transport, 3 runs (4 atoms, 5 bands): from 10 s (84 irreducible k-points) to 13 s (480 irreducible k-points) on 4 vCPUs (AMD EPYC), summing to 35 s.", "Together these used 7.3 vCPU-minutes."]}}